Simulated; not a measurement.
{"formula": "MgCdSe2", "space_group": "P3m1", "property": "point defect", "of": {"defect": "F on Se's site", "site": ["Se", "1b", "1/3", "2/3", 0.1111]}, "method": {"name": "HSE06 supercell at one k-point, with the atoms held where r²SCAN+rVV10 left them after a search in PBEsol, and corrected for its size", "program": "VASP 6.6.1, with our DFT code for the band gap and the permittivities, and pydefect 0.10.1 for the correction"}, "notes": ["Charges from +1 to −1 were calculated, in a supercell of 48 atoms whose images lie 11.0 Å apart. There, at one mean-value k-point, away from Γ, VASP relaxed 14 defect structures with PBEsol, and then, with r²SCAN+rVV10, the best at each charge that the defect held. A relaxation stops, often at its first step in the second functional, once it is predicted to gain under 4 meV more in the first or 8 meV in the second, and that gain is counted. One that runs out of steps may have up to 50 meV left. The size correction (after Kumagai and Oba) uses a static permittivity of 7.8 to 8.2 by axis. Of two sites it is on the one that is lowest at a charge of +1, by 0.35 eV in PBEsol. Its other charges were started only there, and on another site its levels may differ.", "Only the nearest neighbours are listed, so longer bonds may be left out.", "The remaining notes are on the crystal's structure and ground state.", "The gap in r²SCAN+rVV10 is typically 20 to 30% too narrow, by our tests."], "caution": "Some of these results are doubtful; see the notes after them.", "structure": {"cell": {"a": 4.262, "c": 6.922}, "sites": [["Mg", "1a", 0, 0, 0], ["Cd", "1b", "1/3", "2/3", 0.4932], ["Se", "1a", 0, 0, 0.6285], ["Se", "1b", "1/3", "2/3", 0.1111]], "relaxed_in": "r²SCAN+rVV10", "starting_structure": "a calculated one from the Open Quantum Materials Database"}, "values": {"host_band_gap_eV": 2.36, "stable_charges": null, "transition_levels": [{"charges": "+1/-1", "above_valence_band_eV": null, "below_conduction_band_eV": null}]}, "ground_state": {"method": "r²SCAN+rVV10", "program": "our DFT code", "energy_above_hull_meV_per_atom": 13, "magnetic_order": "none"}, "notes_on_the_results": {"notes": ["VASP then ran HSE06 on four of the defect's structures and on the perfect cell, with the atoms held. Those are the states that were stable in r²SCAN or might become so, and the hybrid hasn't tested any other charge. The valence-band top is the perfect cell's highest level, moved by r²SCAN's step from its k-point to the true top, and the gap of 2.4 eV is HSE06's by our DFT code.", "As the Fermi level rises through the gap, the defect's charge seems to go from +1 to −1. (+1/−1) isn't settled: at a charge of 0, the study in r²SCAN, with self-interaction taken out, traps its electron, and the hybrid binds it less than that study does, and by under 0.6 eV if at all, on a structure from that study. Whatever that state's energy, the charges +1 and −1 cross 2.18 eV above the valence-band top and 0.18 eV below the conduction-band bottom, so the donor level is at least that deep. The charge of −1 may not be stable at all, since the state at a charge of 0 may lie lower.", "Counting from the valence-band top, the study from r²SCAN+rVV10's energies, in the same gap, has (+1/−1) at 1.99 eV.", "At a charge of +1, it has 2 Mg at 1.92 Å, where Se had 3 Mg at 2.58 Å and 1 Cd at 2.64 Å (of which 1 Mg is now 3.83 Å away and 1 Cd is now 4.01 Å away), and lies 0.8 Å off the site, and one Cd atom has moved 0.9 Å away from the defect's site. At a charge of −1, it has 2 Mg at 1.89 to 1.92 Å, where Se had 3 Mg at 2.58 Å and 1 Cd at 2.64 Å (of which 1 Mg is now 3.68 Å away and 1 Cd is now 3.11 Å away), and lies 1.6 Å off the site, and one Cd atom has moved 1.0 Å towards the defect's site.", "These further numbers aren't settled. A state at a charge of 0 isn't counted, since a carrier is bound less than in r²SCAN with its self-interaction taken out. If it is counted, then by HSE06's own states, at +1, 0 and −1, (+1/0) lies 0.10 eV inside the conduction band."], "on_the_method": {"known_error": "Twenty donors' levels were 0.13 eV from measured ones on average, but the eight deeper than 0.1 eV were 0.3 off and the worst 1.2."}}, "run_times": {"this_property": ["Our DFT code, r²SCAN single point, 2 runs (4 atoms): 7 s (108 k-points) and 9 s (450 k-points) on 4 vCPUs (AMD EPYC).", "Our DFT code, r²SCAN single point with band energies, 2 runs (4 atoms, 108 k-points): 6 s (bands at 3 k-points) and 8 s (bands at 69 k-points) on 4 vCPUs (AMD EPYC).", "Our DFT code, HSE06 single point (4 atoms, 108 k-points): 12 s on 16 vCPUs (Intel Xeon).", "Our DFT code, r²SCAN single point with band energies (4 atoms, 240 k-points, bands at 4 k-points): 10 s on 4 vCPUs (Intel Xeon).", "Our DFT code, r²SCAN DFPT Γ-point phonons, permittivity and Born charges with their ground state (4 atoms, 196 k-points, further k-points of its own for the field's response): 58 s on 4 vCPUs (Intel Xeon).", "pydefect, finite-size charge corrections, 17 runs: 1 to 3 s each on 4 vCPUs (AMD EPYC), summing to 34 s.", "Its runs, timed or not, include those on the perfect crystal, and the semilocal search for the defect's structures."]}}